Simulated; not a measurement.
{"material": "amorphous Sn₇₆Mg₂₄ oxide", "nominal_atomic_percent": {"Mg": 8.7, "O": 63.77, "Sn": 27.54}, "how_its_cells_were_made": "The learned potential PET-MAD-S 1.6 cooled 6 melts of about 101 atoms (starting temperature 3400 to 3900 K) at 75 to 230 K/ps, with its pressure corrected to DFT's, to 45% of their starting temperature, and then to 300 K in a few ps. VASP, in r²SCAN+rVV10 without spin, then relaxed each glass's atoms and volume at 0 K. Springs kept the hot anions from pairing. So fast a quench leaves more disorder than a real glass has, and the composition may really crystallise or unmix.", "cell": "Number 2 of 6. One cell's values scatter about the glass's.", "atoms_in_the_cell": {"Mg": 9, "O": 65, "Sn": 28}, "structure": {"method": "A learned potential's quench, last relaxed in r²SCAN+rVV10 by our DFT code.", "cubic_cell_side_angstrom": 10.807, "positions_angstrom": {"Mg": [[0.4, 5.75, 7.25], [6.11, 8.36, 6.61], [4.08, 5.44, 0.33], [3.96, 10.35, 1.18], [10.09, 5.21, 10.14], [4.81, 2.2, 1.22], [10.21, 1.91, 1.59], [8.18, 0.0, 6.57], [2.63, 1.31, 3.96]], "O": [[8.5, 1.6, 0.69], [4.94, 4.32, 6.83], [0.09, 7.98, 3.0], [5.0, 10.15, 8.4], [1.05, 6.3, 5.45], [2.36, 3.91, 9.57], [5.45, 9.11, 3.08], [5.94, 10.4, 0.48], [3.49, 10.68, 5.04], [0.63, 3.8, 4.1], [7.05, 2.22, 7.58], [8.63, 3.85, 9.81], [5.8, 1.87, 4.8], [2.3, 4.75, 6.92], [0.62, 1.07, 3.75], [0.2, 9.62, 9.38], [9.38, 3.82, 6.03], [2.21, 10.11, 7.49], [6.68, 9.94, 5.37], [5.01, 4.8, 9.26], [7.63, 4.98, 7.61], [9.35, 5.97, 4.05], [1.02, 1.24, 0.83], [3.73, 2.04, 7.86], [0.18, 6.95, 8.83], [9.83, 9.57, 7.09], [6.19, 7.58, 10.5], [0.25, 3.74, 0.97], [7.18, 7.23, 5.37], [6.98, 4.16, 4.62], [5.89, 2.44, 10.26], [9.53, 6.81, 6.65], [8.73, 1.29, 5.06], [1.94, 9.76, 2.15], [3.16, 3.13, 4.59], [6.54, 6.75, 2.89], [9.21, 9.2, 4.46], [8.08, 8.63, 1.94], [4.16, 5.46, 4.31], [10.01, 10.5, 1.69], [3.54, 1.23, 10.77], [3.79, 6.99, 1.67], [6.45, 2.97, 2.15], [9.3, 3.01, 3.05], [6.65, 5.19, 0.33], [0.87, 9.26, 5.25], [4.17, 0.9, 2.64], [10.73, 4.07, 8.3], [3.13, 6.49, 9.69], [2.74, 7.84, 3.95], [1.42, 1.31, 8.98], [0.98, 7.95, 0.4], [8.34, 9.66, 10.17], [3.56, 3.74, 1.3], [9.25, 5.7, 1.21], [0.94, 1.84, 6.41], [4.58, 8.03, 5.52], [5.49, 7.0, 7.89], [2.76, 9.61, 10.25], [7.46, 8.91, 7.93], [8.55, 6.77, 9.71], [9.44, 1.24, 7.8], [2.59, 7.54, 7.39], [1.46, 5.64, 2.67], [7.21, 0.34, 2.98]], "Sn": [[0.12, 9.96, 3.45], [1.86, 7.96, 9.31], [0.86, 10.1, 0.43], [5.43, 2.99, 8.37], [10.4, 7.56, 4.97], [7.4, 3.26, 0.41], [8.15, 5.5, 5.68], [2.8, 8.91, 5.8], [8.83, 3.16, 7.92], [3.82, 5.88, 7.85], [4.65, 7.27, 3.54], [7.38, 8.59, 3.87], [6.73, 6.02, 9.13], [6.38, 9.39, 9.6], [1.73, 3.05, 7.91], [7.52, 2.27, 3.73], [10.39, 2.38, 4.98], [10.37, 4.84, 2.63], [5.03, 3.73, 4.95], [2.19, 4.97, 4.53], [5.28, 0.02, 4.13], [1.89, 7.56, 2.15], [3.34, 0.33, 8.93], [0.33, 0.16, 7.69], [7.91, 10.54, 1.15], [9.34, 8.33, 8.62], [7.56, 6.84, 1.13], [2.09, 2.83, 0.35]]}}, "density": {"method": "The volume that VASP's r²SCAN+rVV10 gave after the learned potential's quench.", "known_error": "It was 4% from the measured density (root mean square) in 45 oxide glasses and dense films.", "g_per_cm3": 6.03}, "thermal_conductivity": {"method": "Calculated by the harmonic theory of Allen and Feldman, in r²SCAN+rVV10 without spin, by our plane-wave PAW DFT code. That relaxed the cell's atoms again at its volume, to 0.003 eV/Å, and found its force constants by perturbation theory, at 500 eV and Γ. They were interpolated to 4×4×4 wavevectors, with the long-ranged forces of the Born charges. A mode's diffusivity sums its couplings to the others by the heat flux, and we gave that sum's delta function a Gaussian's standard deviation of 1.2 meV, which is four spacings of the lower half of the modes. The modes have Bose–Einstein statistics, and the structure is frozen at every temperature. Anharmonicity, the long free paths of sound waves, any electrons' heat and a film's interfaces are left out.", "known_error": "It usually reads low, and it failed its check on films. For about 55 bulk oxide glasses at room temperature, it gave a median 0.8 of the measured value, and 0.65 to 1.1 for eight in ten. About a quarter of those were measured as diffusivities, which we multiplied by our own heat capacities. For 19 oxide and nitride films the median was 0.8 too, but that range was 0.5 to 1.6, and it predicted the changes between one laboratory's films no better than assuming none. In–Zn and In–Ga–Zn oxides read 0.45 to 0.75, and no oxide of Hf or Zr could be checked. Other temperatures are nearly unchecked, and the cold values can be much lower still, as Si₃N₄'s was at 100 K.", "at_300_k_w_per_m_k": 0.835, "along_x_y_and_z_at_300_k_w_per_m_k": [0.894, 0.861, 0.751], "by_temperature_w_per_m_k": {"100 K": 0.424, "150 K": 0.581, "200 K": 0.696, "250 K": 0.777, "300 K": 0.835, "400 K": 0.907, "500 K": 0.946, "600 K": 0.97}}, "dielectric_response": {"method": "Perturbation theory in r²SCAN+rVV10 by our DFT code, on a shifted 2×2×2 mesh, with the ions' part from the harmonic modes at Γ. One soft mode can dominate that part in a cell.", "known_error": "These weren't themselves checked against measurements. In 356 oxide cells both constants were a median 2% above those of a method in VASP, whose static constant erred by about 25% against measured oxides. That one was 1.6 to 1.8 times too high for five of nine films with much La or Zr, and only 0.4 to 0.6 of the four highest measured constants, those of Nb₂O₅, SrTa₂O₆, LaLuO₃ and a bismuth borate.", "electronic_dielectric_constant": 3.98, "static_dielectric_constant": 13.4, "mean_born_charges_e": {"Mg": 2.19, "O": -2.03, "Sn": 4.02}}, "notes_on_the_results": {"remarks": ["1 of the 6 melts showed Bragg peaks at first, and ended amorphous only when cooled again, faster."]}, "run_times": ["r²SCAN+rVV10 relaxation, perturbation theory with a field and Allen–Feldman sums in our DFT code (102 atoms): 584 s on 16 vCPUs (AMD EPYC)."]}